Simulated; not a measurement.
{"formula": "Al2W3O12", "space_group": "Pbcn", "property": "the electronic and static permittivities, Born charges and optical vibrations at Γ", "method": {"name": "the dielectric response, starting from the crystal as relaxed in r²SCAN+D4", "program": "our DFT code", "run_in": "r²SCAN+D4", "as_run": ["Our DFT code calculated the response to a field by perturbation theory in r²SCAN, and the vibrations at Γ from displacements in r²SCAN+D4, for the relaxed crystal."], "by_quantity": ["birefringence: r²SCAN, of the electrons alone, at long wavelengths; in size", "electronic permittivity: r²SCAN", "refractive index: r²SCAN, of the electrons alone, at long wavelengths"], "in_general": "Perturbation theory gives the electronic permittivity and, except in most magnets, the Born charges. Where it can't take the ground state's functional, another stands in. Harmonic vibrations give the ions' part. Against measurements, r²SCAN's electronic permittivity was typically 5% off (HSE06's 2%), at worst 31% high or 66% low, and the top frequency 3%. Across 120 crystals, r²SCAN's static permittivity was typically 4% off below 20, and 21% above. Our DFT code gives the electrons' response and force constants. A repeat uses VASP. Our own scripts take slopes where runs give only forces or Berry phases, impose symmetry and sum rules, find the modes, and apply Gonze and Lee's formulas."}, "notes": ["Our DFT code calculated the response to a field by perturbation theory in r²SCAN, and the vibrations at Γ from displacements in r²SCAN+D4, for the relaxed crystal."], "caution": "Some of these results are doubtful; see the notes after them.", "structure": {"cell": {"a": 12.521, "b": 9.05, "c": 9.125}, "sites": [["Al", "8d", 0.1201, 0.2503, 0.0354], ["W", "4c", 0, 0.5229, 0.25], ["W", "8d", 0.1451, 0.1006, 0.3784], ["O", "8d", 0.0198, 0.1789, 0.4228], ["O", "8d", 0.0619, 0.3666, 0.8851], ["O", "8d", 0.0983, 0.4083, 0.1688], ["O", "8d", 0.1398, 0.0931, 0.9046], ["O", "8d", 0.1734, 0.1345, 0.191], ["O", "8d", 0.2438, 0.1797, 0.4926]], "relaxed_in": "r²SCAN+D4", "starting_structure": "a calculated one from the Materials Project"}, "values": {"electronic_permittivity": "2.88 (in r²SCAN)", "static_permittivity": 5.8, "refractive_index": "1.698 (in r²SCAN)", "birefringence": "0.018 (in r²SCAN)", "lowest_optical_vibration_at_Γ_in_cm⁻¹": 16, "highest_vibration_at_Γ_without_the_longitudinal_shift_in_cm⁻¹": 1062, "highest_vibration_at_Γ_with_the_longitudinal_shift_in_cm⁻¹": 1065}, "notes_on_the_results": {"notes": ["Electronic permittivity ε∞, with the ions held: 2.85 along a, 2.91 along b and 2.89 along c, with a mean of 2.88. Well below the gap and above the vibrations, the mean gives a refractive index of 1.698, and the birefringence is 0.018.", "Born charges in e, as means over directions, with their range over an element's sites: Al +4.24, W +3.72 to +3.82, O −1.76 to −1.59.", "Static permittivity, with the ions free and the cell held: 5.60 along a, 5.96 along b and 5.94 along c, with a mean of 5.83. Of the 2.95 that the ions add to the mean, 0.41 comes from the vibration at 441 cm⁻¹ (kinetic energy 70% Al and 27% O), 0.33 from that at 443 cm⁻¹ (67% Al and 29% O) and 0.27 from that at 434 cm⁻¹ (65% Al and 31% O). The lowest vibration that adds 0.1 or more is at 355 cm⁻¹ (89% O and 10% Al), and adds 0.11. The polar vibrations' mean frequency, weighted by what each adds and taken over inverse squares, is 403 cm⁻¹. That leaves out those under 131 cm⁻¹, which together add only 0.10.", "Optical vibrations at Γ, without the longitudinal shift, run from 16 to 1062 cm⁻¹, and number 201. The lowest one's kinetic energy is 85% O and 14% W, and the highest one's 100% O. With the field that a long polar wave brings, the highest frequency in any direction is 1065 cm⁻¹, and that vibration's kinetic energy is 95% O.", "The lowest frequency is too near zero to tell whether the crystal would distort, since for such a vibration a real one under 20 cm⁻¹ can't be told from an imaginary one."], "on_the_method": {"caveats": ["The lowest frequency is too near zero to tell whether the crystal would distort, since for such a vibration a real one under 20 cm⁻¹ can't be told from an imaginary one."]}}, "run_times": {"this_calculation": ["Our DFT code, r²SCAN+D4 finite-difference Γ-point phonons with their ground state (68 atoms, 8 k-points): 8.6 min on 16 vCPUs (AMD EPYC).", "Our DFT code, r²SCAN DFPT permittivity and Born charges with their ground state (68 atoms, 8 k-points, further k-points of its own for the field's response): 65 s on 16 vCPUs (AMD EPYC).", "Together these used 2.6 vCPU-hours."]}}